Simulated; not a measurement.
{"formula": "SrBiCuOSe2", "space_group": "P2_1/m", "property": "electric field gradients and quadrupole couplings", "method": {"name": "r²SCAN", "program": "dft", "known_error": "In our tests on 74 crystals, 83 quadrupole couplings of various elements lay typically 10% from the measured ones, and within 25% four times in five, though small ones can be far off."}, "notes": ["The gradients are for atoms at rest. Vzz is the tensor's principal value of largest size. A coupling is the size of eQVzz/h, for the isotope's tabulated quadrupole moment Q (Stone, IAEA, INDC(NDS)-0833, 2021, and for Bi arXiv:2503.19488). A site's number counts its element's sites in the structure's order. The gradients are calculated with harder PAW data than usual, which can change the gradients at elements other than Bi by about a tenth.", "Spin–orbit coupling is left out, which can move the gradients at and beside Bi. In our tests it moved some heavy elements' by next to nothing, and Bi's in Bi₂Se₃ by over half.", "The remaining notes are on the crystal's structure and ground state.", "r²SCAN puts Cu's and Ag's filled d levels too high, so such a compound's gap is typically 0.6 to 1.1 eV too narrow, and can close.", "With spin–orbit coupling a gap in r²SCAN is usually too narrow, so it needn't be nearer the real one than the gap without."], "caution": "Some of these results are doubtful; see the notes after them.", "structure": {"cell": {"a": 7.664, "b": 4.055, "c": 9.259, "beta": 113.89}, "sites": [["Sr", "2e", 0.1496, 0.25, 0.4122], ["Bi", "2e", 0.6108, 0.25, 0.2031], ["Cu", "2e", 0.8705, 0.25, 0.9679], ["O", "2e", 0.8295, 0.25, 0.4267], ["Se", "2e", 0.131, 0.25, 0.8724], ["Se", "2e", 0.5878, 0.25, 0.71]], "relaxed_in": "r²SCAN", "starting_structure": "a calculated one from the Open Quantum Materials Database"}, "values": {"sites": {"Sr": {"Vzz_1e21_V_per_m2": 4.31, "asymmetry": 0.94, "isotope": "87Sr", "quadrupole_coupling_size_MHz": 31.8, "highest_NQR_line_MHz": 4.9}, "Bi": {"Vzz_1e21_V_per_m2": -40.2, "asymmetry": 0.28, "Vzz_axis": "at 14° to its shortest bond (to O)", "isotope": "209Bi", "quadrupole_coupling_size_MHz": 410, "highest_NQR_line_MHz": 67.9}, "Cu": {"Vzz_1e21_V_per_m2": -1.87, "asymmetry": 0.78, "isotope": "63Cu", "quadrupole_coupling_size_MHz": 9.96, "highest_NQR_line_MHz": 5.46}, "O": {"Vzz_1e21_V_per_m2": 8.8, "asymmetry": 0.01, "isotope": "17O", "quadrupole_coupling_size_MHz": 5.44, "highest_NQR_line_MHz": 1.63}, "Se1": {"Vzz_1e21_V_per_m2": -15.9, "asymmetry": 0.27}, "Se2": {"Vzz_1e21_V_per_m2": -11.3, "asymmetry": 0.05}}}, "ground_state": {"method": "r²SCAN", "program": "dft", "energy_above_hull_meV_per_atom": 3, "magnetic_order": "none"}, "notes_on_the_results": {"notes": ["By Löwdin's projections, Bi's p orbital along the axis of Vzz holds 0.71 electrons, and the two across it 0.73 each on average. These counts move charge from anions to cations, so they compare only between sites with like neighbours, and to about 0.03 electron. In our tests an imbalance of under 0.2 electron followed the gradient poorly.", "Where the asymmetry is near 1, Vzz's sign and axis say little."]}, "run_times": {"this_property": ["r²SCAN single point with electric field gradients (12 atoms, 144 k-points, 800 eV cutoff): 54 s on 4 vCPUs (AMD EPYC).", "r²SCAN single point (12 atoms, 144 k-points): 30 s on 4 vCPUs (AMD EPYC).", "Together these used 5.6 vCPU-minutes."]}}